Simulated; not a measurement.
{"formula": "BaNi2Ge2", "space_group": "C2/m", "property": "orbital make-up of the electronic states", "method": {"name": "r²SCAN, with Löwdin's projections of the states", "program": "our DFT code", "known_error": "In our tests on 61 crystals, our DFT code and VASP agreed within 0.05 eV on a centre and 1 point on a share nine times in ten, but another choice of orbitals often changes a share by 10 to 60% of itself, and typically moves a centre by 0.1 eV, or by 0.3 for an early metal's d and 0.7 for a metal's p."}, "notes": ["Our DFT code projects the states on free atoms' orbitals, made orthogonal by Löwdin's method, and our own script averages over energy, so counts and shares are approximate.", "A shell's centre is the mean energy of the middle 80% of its filled states, over all its element's atoms, and its marks are the means around their 10% and 90% points. Its count includes its share of the bonds, so a formally empty shell has one too.", "Energies are from the Fermi level, and states are counted down to −12 eV, or −17 for Ba 5p, Ge 4s and Ge 4p. A shell may have gaps between its marks, so its centre is a mean and needn't be a level. Weight in a distant band can pull a mark far out, and the centre too.", "Densities of states are of both spins, and are converged to about 5%, except beside narrow peaks and in dips. Those at the Fermi level are averaged over about 0.1 eV, so beside a steep edge they take in its tail.", "The rest of the states lies in shells that aren't named, such as most elements' outer s, or in no orbital, as between the atoms. Most metals' empty p shells aren't projected on, so their neighbours' counts and shares take in part of that weight.", "The empty d shell of Ba is projected on for the shares, and not for the counts.", "The d shell of Ba is wide enough to take in part of the neighbours' states, so its weight at the Fermi level can be too high.", "These states are calculated without spin–orbit coupling, which would split Ba 5p."], "values": {"filled_shells": {"Ba 5p": {"electrons_per_atom": 6.0, "centre_eV": -13.7, "lower_mark_eV": -13.9, "upper_mark_eV": -13.1}, "Ni 3d": {"electrons_per_atom": 8.9, "centre_eV": -1.97, "lower_mark_eV": -3.4, "upper_mark_eV": -0.9}, "Ge 4s": {"electrons_per_atom": 1.6, "centre_eV": -8.72, "lower_mark_eV": -10.5, "upper_mark_eV": -4.3}, "Ge 4p": {"electrons_per_atom": 3.3, "centre_eV": -2.94, "lower_mark_eV": -6.0, "upper_mark_eV": -0.6}}, "states_at_the_fermi_level_per_eV_per_atom": 0.37, "mean_states_per_eV_per_atom_in_ranges_from_the_fermi_level": {"−1.5 to 0 eV": 0.99, "−0.3 to 0 eV": 0.46, "0 to 0.3 eV": 0.33, "0 to 1.5 eV": 0.44}, "shares_at_the_fermi_level_percent": {"Ni 3d": 47, "Ge 4p": 31, "Ba 5d": 13, "Ge 4s": 4, "the rest": 6}, "states_at_the_fermi_level_per_eV_per_atom_of_its_element": {"Ba 5d": 0.24, "Ni 3d": 0.43, "Ge 4s": 0.037, "Ge 4p": 0.28}}, "structure": {"cell": {"a": 5.531, "b": 6.527, "c": 6.13, "beta": 111.83}, "sites": [["Ba", "2a", 0, 0, 0], ["Ni", "4h", 0, 0.2035, 0.5], ["Ge", "4i", 0.3668, 0, 0.6485]], "relaxed_in": "r²SCAN", "starting_structure": "a calculated one from the Alexandria database"}, "ground_state": {"method": "r²SCAN", "program": "our DFT code", "energy_above_hull_meV_per_atom": 0, "magnetic_order": "none"}, "notes_on_the_results": {"notes": ["Within 1.5 eV of the Fermi level the density of states, per eV and atom and averaged over about 0.1 eV, is highest (2.08) at the lower end of that range. Within 1.5 eV of the Fermi level it is lowest (0.33) at +0.20 eV."]}, "run_times": {"this_property": ["Our DFT code, r²SCAN single point with density of states, 2 runs (5 atoms, 486 k-points, 3,072-point k-mesh for the density of states): 15 to 32 s each on 16 vCPUs.", "Of these, the runs added for the analysis of the shells (methods run: r²SCAN) used 8.5 vCPU-minutes.", "Of these, the runs added for the analysis of the Fermi level (methods run: r²SCAN) used 4.0 vCPU-minutes.", "A calculation may also rest on runs that weren't added for it."]}}